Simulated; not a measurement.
{"formula": "ErNiSb", "space_group": "F-43m", "property": "Seebeck coefficient against doping and temperature", "of": {"carriers": "electrons"}, "method": {"name": "Boltzmann equation at a constant relaxation time, on r²SCAN's bands with spin–orbit coupling", "program": "VASP 6.6.1 and BoltzTraP2 26.3.1", "known_error": "In our tests on 18 doped crystals with gaps under 1 eV in r²SCAN, it missed 76 measured coefficients by 24 μV/K in the median, and nine in ten by under 100."}, "notes": ["The bands are VASP's, with its own PAW files, since our DFT code can't give spin–orbit coupling with the PAW files that we made to hold 4f in the core. So their gap without the coupling can differ from the ground state's.", "BoltzTraP2 interpolated the bands from 197 k-points that symmetry leaves distinct, and misses further points near the edges by about 2 meV.", "In an intermetallic compound of a transition metal, HSE06 can make the gap far too wide.", "The undoped values hang on the gap, and the coefficient above all on the assumption that electrons and holes have the same relaxation time. At 300 K they hold only for a perfect crystal, since a real one's defects can outnumber so few carriers.", "Each mass is that of one parabolic band with as many electrons and the same conductivity or Seebeck coefficient. Those are of the electrons alone, and count the undoped crystal's own among them.", "While one sign of carrier conducts, the coefficient depends on how the relaxation time changes with energy, and not on its length. The second set of values has scattering in proportion to the density of states, which in doped crystals missed measurements by more, nearly always falling short, and sometimes had the wrong sign.", "Doping only moves the Fermi level in the static crystal's bands, which is crude at 10²¹ per cm³. Phonon drag and polarons are left out, and whether the crystal can be so doped or so heated isn't calculated.", "The remaining notes are on the crystal's structure and ground state.", "Er is calculated as trivalent, with its 4f electrons held in the core, so their moment and levels are left out. Its PAW file is pslibrary's, regenerated with an added f projector that was set by agreement with VASP.", "The ground state's values with spin–orbit coupling are our DFT code's without it, plus the changes that VASP finds in r²SCAN, since our DFT code can't add it with our PAW files that hold 4f electrons in the core."], "caution": "Some of these results are doubtful; see the notes after them.", "values": {"net_doping_per_cm3": [1e+18, 1e+19, 1e+20, 1e+21], "seebeck_coefficient_microvolt_per_K": {"300 K": [-607, -412, -218, -61], "600 K": [0, -341, -290, -110], "900 K": [22, -50, -287, -146]}, "seebeck_coefficient_with_scattering_by_density_of_states_microvolt_per_K": {"300 K": [-566, -385, -193, -48], "600 K": [243, -99, -260, -91], "900 K": [168, 131, -190, -122]}, "conductivity_over_relaxation_time_1e18_per_ohm_m_s": {"300 K": [0.043, 0.43, 4.3, 45], "600 K": [0.38, 0.56, 4.4, 45], "900 K": [2.2, 2.2, 4.9, 45]}, "undoped_seebeck_coefficient_microvolt_per_K": {"300 K": 144, "600 K": 61, "900 K": 29}, "undoped_seebeck_coefficient_with_scattering_by_density_of_states_microvolt_per_K": {"300 K": 541, "600 K": 267, "900 K": 171}, "undoped_conductivity_over_relaxation_time_1e18_per_ohm_m_s": {"300 K": 0.0038, "600 K": 0.39, "900 K": 2.3}, "undoped_carriers_of_each_sign_per_cm3": {"300 K": 3.3e+16, "600 K": 3.4e+18, "900 K": 2.1e+19}, "fermi_level_above_the_conduction_band_bottom_eV": {"300 K": [-0.12, -0.06, 0.01, 0.15], "600 K": [-0.22, -0.17, -0.05, 0.14], "900 K": [-0.24, -0.22, -0.11, 0.13]}, "conductivity_mass_in_electron_masses": {"300 K": [0.66, 0.66, 0.65, 0.62], "600 K": [0.64, 0.64, 0.64, 0.62], "900 K": [0.63, 0.63, 0.63, 0.62]}, "seebeck_mass_in_electron_masses": {"300 K": [2.5, 2.5, 2.4, 2.1], "600 K": [2.2, 2.2, 2.2, 2.0], "900 K": [2.1, 2.1, 2.1, 2.0]}, "highest_power_factor_over_relaxation_time_1e10_W_per_m_K2_s": {"300 K": 23, "600 K": 58, "900 K": 97}, "doping_at_that_power_factor_per_cm3": {"300 K": 3e+20, "600 K": 6e+20, "900 K": 1e+21}, "seebeck_coefficient_at_that_power_factor_microvolt_per_K": {"300 K": -145, "600 K": -148, "900 K": -146}, "gap_of_these_bands_eV": 0.37}, "structure": {"cell": {"a": 6.268}, "sites": [["Er", "4a", 0, 0, 0], ["Ni", "4c", 0.25, 0.25, 0.25], ["Sb", "4b", 0.5, 0.5, 0.5]], "relaxed_in": "r²SCAN", "starting_structure": "a measured one from the Crystallography Open Database"}, "ground_state": {"method": "r²SCAN", "program": "our DFT code", "energy_above_hull_meV_per_atom": 0, "magnetic_order_without_4f_moments": "none"}, "notes_on_the_results": {"notes": ["The undoped crystal's own electrons and holes change the coefficient by 10 μV/K or more up to 10¹⁹ per cm³ at 600 K and up to 10²⁰ at 900 K, and the second set's often at heavier doping and lower temperature too. Those values, of which some even have their sign reversed, hang on the gap, and on giving electrons and holes the same relaxation time. In our DFT code and without spin–orbit coupling, HSE06 gives these bands a gap of 0.42 eV.", "The bands have a gap of 0.37 eV, against a gap of 0.39 eV without spin–orbit coupling. The 4f electrons of Er are held in the core. That leaves out their moments, which would scatter the carriers, and their levels, which may lie in the gap and trap them.", "Within 0.3 eV of their bottom, the conduction bands have minima at X (3 valleys). Valleys with a barrier of under 15 meV between them count as one.", "The highest power factor is sought among the dopings of 10¹⁷ to 10²¹ per cm³ that give the coefficient the carriers' own sign, and leave the Fermi level within 0.5 eV of the gap. At 900 K it is still rising at one of those limits.", "The remaining notes are on the crystal's structure and ground state.", "Without spin–orbit coupling, a narrow gap in r²SCAN of a compound of Sb, Te, Hg or Tl can be too wide as well as too narrow."]}, "run_times": {"this_property": ["VASP, r²SCAN single point, 2 runs (3 atoms): 31 s (4×4×4 k-mesh, light settings) and 63 s (7×7×7 k-mesh) on 4 vCPUs.", "VASP, r²SCAN single point with band energies (3 atoms, 7×7×7 k-mesh, bands at 99 k-points): 2.1 min on 4 vCPUs (AMD EPYC).", "VASP, r²SCAN+SOC single point with band energies, 4 runs (3 atoms, 7×7×7 k-mesh): from 9.6 min (bands at 35 k-points) to 25 min (bands at 92 k-points) on 4 vCPUs, summing to 62 min.", "BoltzTraP2, band interpolation and Boltzmann transport (3 atoms, 10 bands, 197 irreducible k-points): 23 s on 4 vCPUs (AMD EPYC).", "BoltzTraP2, band interpolation and search for valleys (3 atoms, 10 bands, 197 irreducible k-points): 29 s on 4 vCPUs (AMD EPYC).", "Together these used 4.4 vCPU-hours."]}}